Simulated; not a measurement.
{"formula": "Cs4Re6(CN)4S9", "space_group": "P-1", "property": "surface energy and band edges", "of": {"face": "(1 1 -1)", "termination": "2 N (out of CsN2S2), with 2 C at 1.13 Å, Cs2S2 at 2.70 Å, 2 S at 3.04 Å, 2 Re at 3.15 Å, CsS2 (out of CsN2S2) at 3.53 Å and CsN2S2 at 3.86 Å beneath it as cut"}, "method": {"name": "r²SCAN+rVV10 on a slab", "program": "dft"}, "notes": ["The cut isn't flat, but goes round some atoms.", "The slab is bare and stoichiometric. A learned potential (PET-OMat) chose its cut and starting positions, from which r²SCAN+rVV10 relaxed it, with its middle held.", "The values leave out spin–orbit coupling.", "The remaining notes are on the crystal's structure and ground state.", "The gap in r²SCAN+rVV10 is typically 20 to 30% too narrow, by our tests."], "caution": "Some of these results are doubtful; see the notes after them.", "values": {"surface_energy_J_per_m2": null, "ionisation_energy_eV": null, "electron_affinity_eV": null}, "structure": {"cell": {"a": 9.886, "b": 9.976, "c": 15.073, "alpha": 102.6, "beta": 107.82, "gamma": 101.45}, "sites": [["Cs", "2i", 0.0956, 0.2924, 0.098], ["Cs", "2i", 0.0998, 0.8199, 0.5906], ["Cs", "2i", 0.2622, 0.3963, 0.8046], ["Cs", "2i", 0.2755, 0.8343, 0.2591], ["Re", "2i", 0.3291, 0.5139, 0.4153], ["Re", "2i", 0.3304, 0.0493, 0.9471], ["Re", "2i", 0.3899, 0.3627, 0.5341], ["Re", "2i", 0.3877, 0.8297, 0], ["Re", "2i", 0.4911, 0.642, 0.5987], ["Re", "2i", 0.4911, 0.915, 0.8751], ["C", "2i", 0.1377, 0.5333, 0.3185], ["C", "2i", 0.1391, 0.1062, 0.8841], ["C", "2i", 0.2581, 0.2125, 0.5733], ["C", "2i", 0.2622, 0.64, 0.0071], ["N", "2i", 0.0364, 0.1429, 0.848], ["N", "2i", 0.0357, 0.5476, 0.2613], ["N", "2i", 0.1766, 0.1368, 0.5953], ["N", "2i", 0.1935, 0.5367, 0.0148], ["S", "2i", 0.2292, 0.5134, 0.5429], ["S", "2i", 0.2292, 0.8076, 0.8371], ["S", "2i", 0.246, 0.2549, 0.3614], ["S", "2i", 0.2441, 0.968, 0.0639], ["S", "2i", 0.4386, 0.128, 0.8381], ["S", "2i", 0.4359, 0.7709, 0.4802], ["S", "2i", 0.4539, 0.2823, 0.0664], ["S", "2i", 0.4509, 0.5094, 0.2982], ["S", "2i", 0.4712, 0.8436, 0.7082]], "relaxed_in": "r²SCAN+rVV10", "starting_structure": "a calculated one from the Materials Project", "slab": {"atoms": 162, "thickness_A": 18.9, "surface_cell": {"a": 15.29, "b": 15.37, "gamma": 63.6}}}, "ground_state": {"method": "r²SCAN+rVV10", "program": "dft", "energy_above_hull_meV_per_atom": 0, "magnetic_order": "none"}, "notes_on_the_results": {"notes": ["More than 3.5 Å below the face, neighbouring atoms move 0.6 Å against each other as the slab relaxes, so it may no longer be a piece of this crystal. So its figures are unreliable, and none is given as a value.", "The cut breaks 9.5 Cs–S (3.44 to 4.24 Å), 6.6 Cs–N (3.08 to 3.94 Å) and 1.9 Cs–C (3.46 to 3.67 Å) bonds per nm², besides 1.9 Cs–C (3.55 to 3.82 Å) contacts, for the two new faces together."], "on_the_method": {"known_error": "None applies, since it gives no value."}}, "run_times": {"this_property": ["The learned potential PET-OMat, first guess at the structure, which DFT may not use (54 atoms): 21 s on 4 vCPUs (AMD EPYC).", "The learned potential PET-OMat, screening and relaxations of candidate slabs, 4 runs: from 6.9 min (at most 128 atoms, 1 face) to 31 min (at most 128 atoms, 13 faces) on 16 vCPUs (AMD EPYC), summing to 63 min.", "r²SCAN+rVV10 relaxation in a fixed cell, 8 runs (4 k-points, cell with vacuum): from 2.0 min (108 atoms, 6 steps) to 5.1 min (108 atoms, 15 steps) on 16 vCPUs (AMD EPYC), summing to 25 min.", "r²SCAN+rVV10 single point, 14 runs: from 18 s (54 atoms, 18 k-points) to 2.8 min (162 atoms, 4 k-points, cell with vacuum) on 16 vCPUs (AMD EPYC), summing to 18 min.", "r²SCAN+rVV10 single point with band energies, 6 runs: from 14 s (54 atoms, 8 k-points, bands at 1 k-point) to 6.2 min (162 atoms, 4 k-points, bands at 14 k-points, cell with vacuum) on 16 vCPUs (AMD EPYC), summing to 23 min.", "HSE06 single point with band energies (54 atoms, 4 k-points, bands at 1 k-point): 52 s on 32 vCPUs (AMD EPYC).", "HSE06 single point, 3 runs (108 atoms, cell with vacuum): from 2.6 min (1 k-point) to 8.9 min (2 k-points) on 16 vCPUs, summing to 15 min.", "Together these used 39 vCPU-hours.", "These runs were for 4 cuts of its faces together."]}}